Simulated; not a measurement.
{"formula": "Rb2AgHCl6", "space_group": "P2_1/c", "property": "spin–orbit splittings at the band edges", "method": {"name": "r²SCAN with spin–orbit coupling", "program": "dft", "known_error": "In our tests on 11 semiconductors with no atom heavier than tellurium, r²SCAN's split-off energies were typically 5% under the measured ones (in Carrier and Wei, arXiv:cond-mat/0403409), while its gaps are usually too narrow, and its spin splittings have had only one test against measurement (Sakano et al., arXiv:1205.3005)."}, "notes": ["The bands, and so the gap, were made self-consistent with spin–orbit coupling, with no atom moved.", "The crystal has an inversion, which with time reversal keeps every level twofold, so no band's spins are split.", "Coordinates of k are in the reciprocal axes of the conventional cell.", "The remaining notes are on the crystal's structure and ground state.", "The gap of a halide in r²SCAN+rVV10 is typically 25 to 35% too narrow, by our tests."], "structure": {"cell": {"a": 6.675, "b": 7.378, "c": 12.393, "beta": 120.77}, "sites": [["Rb", "4e", 0.2637, 0.0783, 0.7397], ["Ag", "2a", 0, 0, 0], ["H", "2d", 0.5, 0, 0.5], ["Cl", "4e", 0.1849, 0.5515, 0.7147], ["Cl", "4e", 0.3172, 0.6251, 0.0087], ["Cl", "4e", 0.3185, 0.1608, 0.0278]], "relaxed_in": "r²SCAN+rVV10", "starting_structure": "a calculated one from the Alexandria database"}, "values": {"r²SCAN_gap_without_the_coupling_eV": 1.31, "r²SCAN_gap_with_the_coupling_eV": 1.3, "valence_top_at": "near k = (0.31, 0.06, −0.75)", "conduction_bottom_at": "Γ", "valence_spin_splitting_meV": 0, "valence_spin_splitting_coefficient_α_eV_Å": 0, "conduction_spin_splitting_meV": 0, "conduction_spin_splitting_coefficient_α_eV_Å": 0}, "ground_state": {"method": "r²SCAN+rVV10", "program": "dft", "energy_above_hull_meV_per_atom": 39, "magnetic_order": "none"}, "notes_on_the_results": {"notes": ["Without the coupling, neither edge is a threefold level that lies clear of the other bands, so no split-off energy is given."]}, "run_times": {"this_property": ["r²SCAN single point (20 atoms, 24 k-points): 28 s on 4 vCPUs (Intel Xeon).", "r²SCAN single point (20 atoms, 72 k-points): 17 s on 16 vCPUs (Intel Xeon).", "r²SCAN single point with band energies, 3 runs (20 atoms, 24 k-points): from 15 s (bands at 25 k-points) to 21 s (bands at 51 k-points) on 16 vCPUs (Intel Xeon), summing to 53 s.", "r²SCAN+SOC single point with band energies (20 atoms, 24 k-points, with a search for the band edges over many further k-points): 33 s on 16 vCPUs (Intel Xeon).", "Together these used 29 vCPU-minutes."]}}